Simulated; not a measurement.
{"step": "Ni(dmap)2* → Ni(dmap)* + dmap*", "covered_by": "H*, 4 in the cell, or 2.6 a nm²", "abbreviations": {"dmap": "1-dimethylamino-2-propoxide, C5H12NO"}, "face": "NiSi(111)", "about": "Part of a network of reactions for the thermal atomic layer deposition of NiSi on itself. The slab was cut from the crystal at rev-vdW-DF2's lattice (a = 5.156, b = 3.364, c = 5.600 Å), and is 8.2 Å thick, with its lowest 57% of atoms held and Ni and Si outermost. In rev-vdW-DF2 it had the lowest surface energy, by only 1 to 3%, of 39 endings of 9 low-index faces that aren't polar, each in its smallest cell, at chemical potentials midway between those of the film's equilibria with its two neighbouring solids. In rev-vdW-DF2's tests of this slab with Cl, CO and an adatom, a finer k-mesh than the energies' moved an energy of adsorption by up to 0.01 eV (0.8%), a wider cell (where the site was the same) by 0.009 eV (0.7%), and more held layers by 0.03 eV (2.3%), where the percentages are of those energies' mean size.", "method": "Plane-wave PAW DFT in our DFT code. rev-vdW-DF2 made the structures and vibrations, from starts that learned potentials proposed, and r²SCAN+rVV10, optB88-vdW and RPBE are single points on those structures. optB88-vdW is close kin to rev-vdW-DF2, so their agreement shows little. RPBE has no dispersion, so it binds large fragments too weakly, to the slab and to each other. A star marks what is adsorbed. Energies are electronic, with no zero-point energy unless they say so. PET-MAD ran with D3 dispersion. The slab is Ni56Si64, with its lowest 68 atoms held, in a cell of 1.54 nm² by 27.5 Å, with a dipole correction. Its k-mesh is 2×2 shifted for structures and 3×3 shifted for energies, which are extrapolated from a Gaussian smearing of 0.2 eV. Each energy had a search for lower electronic states. rev-vdW-DF2's also tested for a magnet, and the other methods have spin only where it found one. In a bond or a structure the slab's atoms are marked (s) and the layer's (l), and z is from the slab's highest atom under the layer alone. Atoms count as bonded within 1.22 times the sum of their covalent radii plus 0.1 Å, and hollows of different stacking aren't told apart. Wavenumbers are with the slab held still, so by the reduced mass the stretch of a bond to one of its atoms is too low, by up to about half where that atom is much the lighter. The layer is held still too, so the stretch of a heavy atom's bond to one of its light atoms can be several times too low. The layer's copies are spectators, and whatever the equation names is added to them. Every structure has that same count, which stay whole on the slab but are arranged anew, and its energy is taken against the layer alone, as its own search arranged it, which needn't be the lowest way. What is added can squeeze the spectators into the rest of a small cell, which can cost more than on a wide face at this coverage. Only a metal atom that is added, bare or in a complex, may bond to spectators, and not if one of its ligands is their like. Any other bond to one counts as another species, and so as another step. Whether such a layer would form, or last at a process's temperature, isn't tested here. Each reactant and product is at its lowest found, in a cell of its own with the whole layer. But Ni(dmap)2* was sought by landing the free molecule, so a lower form may lie behind a barrier. A path may pass through such a form, and the values still count from the given one.", "the_layer_alone_in_rev-vdW-DF2": {"copies_by_their_bonds": {"H to 1 Si": 4}}, "search": "The learned potential PET-MAD began 32 scans, tried tops in 160 further arrangements of the spectators, and refined the lowest. A further search put DFT's top on the clean face among the spectators. Another search began from a low pose of Ni(dmap)2* that DFT had relaxed. DFT tried only the lowest few paths, and a lower one may exist. Moves between sites, of the spectators too, are taken to be faster than the step.", "known_errors": ["Against 15 barriers of small molecules on Ru, Rh, Ir and NiAl, derived from measurements (three are those of functionals that match molecular beams, one of them RPBE), the mean absolute error was 0.41 eV (46% of the mean size) in rev-vdW-DF2, 0.50 (55%) in r²SCAN+rVV10, 0.35 (39%) in optB88-vdW and 0.16 (18%) in RPBE. On average rev-vdW-DF2 put the 7 from the gas 0.56 eV (77%) too low, the 5 splittings on the surface 0.29 eV (31%) too low and the 3 recombinations 0.28 eV (22%) too high. In rev-vdW-DF2, 29 differences between them of over 0.2 eV (0.87 on average) were 58% off, and 86% had the right sign. So rev-vdW-DF2 missed our pass mark (0.2 eV and 25%, with differences under 50% off and 85% right in sign). RPBE met it. Trends between faces are barely tested. No measured case had a halogen, a precursor or a large ligand, or was on Mo or a silicide.", "In all 26 whole reactions that were checked against tabulated enthalpies (of metal halides, carbonyls and RuO₄), all four methods put the way from the gaseous precursor to the film too far uphill, by a mean 1.6 to 1.9 eV a molecule (47% to 57% of the mean size). Their spread doesn't show this error, and how it's shared among the steps is unknown.", "That check is of clean faces. Among spectators only two values were checked, water's binding among O on Ru and CO's barrier to burning among O on Rh (with 0.44 of a layer, against the measured 0.5), and the mean absolute error was 0.18 eV (20% of the mean size) in rev-vdW-DF2, 0.33 (37%) in r²SCAN+rVV10, 0.18 (21%) in optB88-vdW and 0.27 (30%) in RPBE. These are too few for a pass.", "A lower arrangement may exist. A fragment that is no step's reactant has seldom had such a start.", "Of 161 random states and tops on covered faces, a search twice as long from another seed found one lower by over 0.1 eV for 29 (18%), by 1.12 eV at most, and only a higher one for 25. It found one for 1 of the 2 that had none.", "In 14 random cases with no spin in the narrower cells, VASP's r²SCAN+rVV10 gave the saddles' heights over their two ends within 0.008 eV of this program's on average (1.0% of their mean size), and 0.04 eV at worst."], "outcome": "The top is a saddle that was converged on DFT's forces, with a negative curvature along its mode. DFT relaxations from its two sides gave the structures before and after it. Those could stop at 0.05 eV/Å, so either may be a shelf and no true minimum.", "top_above_the_reactants_eV": {"covered": {"rev-vdW-DF2": 0.35, "r²SCAN+rVV10": 0.49, "optB88-vdW": 0.29, "RPBE": 0.15, "range": "0.34 eV, 106% of their mean size (0.20 eV without RPBE)"}, "clean": {"rev-vdW-DF2": 0.27, "r²SCAN+rVV10": 0.39, "optB88-vdW": 0.23, "RPBE": 0.17}}, "top_above_the_free_molecule_eV": {"covered": {"rev-vdW-DF2": -3.64, "r²SCAN+rVV10": -3.79, "optB88-vdW": -3.85, "RPBE": -1.73, "range": "2.12 eV, 65% of their mean size (0.21 eV without RPBE)", "signs": "agree"}, "clean": {"rev-vdW-DF2": -4.44, "r²SCAN+rVV10": -4.68, "optB88-vdW": -4.63, "RPBE": -2.55}}, "rise_of_the_top_from_the_clean_face_eV": {"rev-vdW-DF2": 0.8, "r²SCAN+rVV10": 0.89, "optB88-vdW": 0.78, "RPBE": 0.83, "range": "0.11 eV, 13% of their mean size (0.11 eV without RPBE)", "signs": "agree"}, "entrance": "PET-MAD pressed the molecule through the layer onto the slab and lifted it off in several ways, and DFT relaxed only the highest point of the lowest one or two, with the height of its centre held and springs that keep its bonds from stretching far, which can raise it. A point whose layer then moved by over 0.8 Å is passed over, so the easiest way in may be lower. It lay 3.0 Å from the slab, and at -0.50 eV against the free molecule in rev-vdW-DF2. So no clear barrier over the gas was seen, but the potential may hide one further in.", "rates": {"about": "By transition-state theory, at kT/h over the highest in free energy of the top and the two sides, with no tunnelling, diffusion or count of equivalent paths. Where two fragments meet, a constant is per site, and is to be multiplied by both coverages. The adsorbate's atoms vibrate harmonically on a rigid slab, with imaginary modes and those under 50 cm⁻¹ raised to that, which understates the entropy of what is loosely bound. They leave out the layer's own vibrations and the entropy of its arrangements. The products apart have no energy here, so no rise to them is counted.", "°C": [200, 300, 400], "forward": {"rev-vdW-DF2_zero_point_change_to_the_top_eV": -0.02, "rev-vdW-DF2_prefactor_over_the_top_at_300_°C_per_s": "9.4e+12", "log10_rate_constant_per_s": {"rev-vdW-DF2": [9.5, 10.1, 10.6], "r²SCAN+rVV10": [8.0, 8.9, 9.5], "optB88-vdW": [10.1, 10.6, 11.0], "RPBE": [11.6, 11.8, 12.0], "range": [3.6, 2.9, 2.5], "range_without_RPBE": [2.1, 1.7, 1.5]}}, "from_the_gas": {"about": "Of an ideal gas that is trapped at every collision, and then either leaves or takes this step, on 15 sites a nm². It assumes a free way to where the path begins, which may be a ready hole in the layer, so the real chance may be orders of magnitude lower.", "collisions_per_site_and_s_at_10_Pa": [5000.0, 4500.0, 4200.0], "log10_chance_per_collision_if_the_way_in_is_free": {"rev-vdW-DF2": [0.0, 0.0, 0.0], "r²SCAN+rVV10": [0.0, 0.0, 0.0], "optB88-vdW": [0.0, 0.0, 0.0], "RPBE": [0.0, 0.0, 0.0], "range": [0.0, 0.0, 0.0], "range_without_RPBE": [0.0, 0.0, 0.0]}}}, "in_rev-vdW-DF2": {"apart": {"Ni(dmap)2*": "Ni to 2 Ni and 3 Si; O to 1 Si (×2)"}, "along_the_path": {"before": {"eV_against_the_top_on_the_structures_mesh": -0.35, "parting_Ni1–O8_Å": 2.17, "bonded": "Ni to 2 Ni and 3 Si; O to 1 Si (×2)"}, "top": {"eV_against_the_top_on_the_structures_mesh": 0.0, "parting_Ni1–O8_Å": 2.73, "bonded": "Ni to 2 Si; O to 1 Si (×2)"}, "after": {"eV_against_the_top_on_the_structures_mesh": -1.02, "parting_Ni1–O8_Å": 4.11, "bonded": "Ni to 1 Ni and 3 Si; O to 1 Si (×2)"}}, "at_the_top": {"bonds_to_the_slab_Å": {"Ni1–Si(s)": [2.15, 2.19], "O8–Si(s)": [1.68], "O27–Si(s)": [1.67]}, "own_bonds_Å": {"C2–C6": 1.52, "C6–O8": 1.45, "C6–C9": 1.53, "C9–N12": 1.46, "N12–C13": 1.46, "N12–C17": 1.46, "C21–C25": 1.52, "C25–O27": 1.44, "C25–C28": 1.54, "Ni1–N31": 2.04, "C28–N31": 1.49, "N31–C32": 1.48, "N31–C36": 1.49}, "bader_charge_e": -1.7, "bader_charges_e": {"Ni1": -0.16, "C2": 0.03, "C6": 0.47, "O8": -1.34, "C9": 0.34, "N12": -0.95, "C13": 0.34, "C17": 0.33, "C21": 0.03, "C25": 0.49, "O27": -1.34, "C28": 0.28, "N31": -0.94, "C32": 0.3, "C36": 0.28}, "work_function_eV": {"the_layer_alone": 4.91, "with_it": 3.59}, "wavenumbers_cm-1": "83i 41 47 53 67 70 79 99 114 122 134 147 155 160 180 198 205 222 226 244 261 267 273 277 288 299 323 329 342 385 413 423 442 457 463 496 501 608 639 828 831 867 869 893 895 926 948 974 1001 1027 1031 1032 1041 1077 1078 1085 1089 1107 1108 1135 1145 1165 1185 1219 1247 1257 1267 1295 1299 1320 1325 1348 1349 1356 1362 1387 1388 1404 1408 1422 1423 1424 1427 1429 1432 1434 1435 1437 1440 1442 1448 1449 1455 2799 2802 2815 2852 2865 2886 2890 2895 2937 2945 2959 2960 2970 2993 2994 3001 3002 3010 3014 3014 3019 3024 3035 3051", "to_the_nearest_spectators_Å": ["H16–H(l) 2.21", "H7–H(l) 2.44", "H38–H(l) 2.70"], "structure_Å": "Ni1 0.00 0.00 1.26; C2 3.42 1.32 3.44; H3 4.21 1.51 4.19; H4 3.37 2.19 2.76; H5 2.46 1.25 3.97; C6 3.71 0.05 2.66; H7 4.70 0.14 2.17; O8 2.71 -0.08 1.63; C9 3.68 -1.21 3.52; H10 4.16 -1.00 4.50; H11 2.62 -1.45 3.71; N12 4.30 -2.36 2.86; C13 3.70 -3.61 3.28; H14 2.64 -3.63 3.01; H15 3.80 -3.79 4.38; H16 4.19 -4.45 2.76; C17 5.74 -2.36 3.06; H18 6.01 -2.46 4.14; H19 6.19 -1.43 2.68; H20 6.20 -3.20 2.51; C21 -2.12 -3.55 3.72; H22 -1.94 -4.58 3.39; H23 -1.38 -3.29 4.50; H24 -3.13 -3.50 4.16; C25 -2.03 -2.61 2.52; H26 -1.03 -2.70 2.05; O27 -3.04 -3.02 1.59; C28 -2.27 -1.13 2.86; H29 -2.85 -1.04 3.81; H30 -2.88 -0.69 2.05; N31 -1.05 -0.29 2.99; C32 -0.16 -0.81 4.05; H33 -0.71 -0.89 5.01; H34 0.23 -1.79 3.77; H35 0.68 -0.12 4.19; C36 -1.47 1.09 3.35; H37 -0.59 1.75 3.41; H38 -2.15 1.48 2.58; H39 -1.99 1.09 4.33; Si(s) 0.30 1.46 -0.34; Si(s) -0.29 -1.38 -0.37; Si(s) 3.03 -0.41 0.01; Si(s) -2.76 -3.45 0.00; H(l) 3.97 -6.24 1.48; H(l) 5.35 2.27 1.18; H(l) -4.22 2.81 1.47"}}, "notes_on_the_results": {"doubts": ["In rev-vdW-DF2 1 of 6 starts of Ni(dmap)2* on the clean face didn't stay as they were. The lowest of those became Ni(dmap)* + dmap*, 0.53 eV above the given state, which may be short-lived."]}, "run_times": ["a search for a fragment's layers with the learned potential PET-MAD (157 atoms): 5,716 s on 16 vCPUs (Intel Xeon).", "anneals by molecular dynamics, and relaxations with a learned potential, and not DFT (124 atoms): 100 s on one shared H100.", "relaxations with a learned potential, and not DFT (124 atoms): 1 s on one shared H100.", "rev-vdW-DF2 relaxation of a slab in our DFT code, 4 runs (124 atoms): 77 to 171 s each on 16 vCPUs (AMD EPYC, Intel Xeon).", "rev-vdW-DF2 single point on a slab in our DFT code, with a search for lower electronic states, 4 runs (124 to 163 atoms): 57 to 651 s each on 16 vCPUs (AMD EPYC, Intel Xeon).", "a search for a fragment's poses with the learned potential PET-MAD (159 atoms): 4,550 s on 16 vCPUs (Intel Xeon).", "a search for a step's saddles with the learned potential PET-MAD, 4 runs (159 to 163 atoms): 1,500 to 5,542 s each on 16 vCPUs (AMD EPYC, Intel Xeon).", "a search for a fragment's poses among spectators with the learned potential PET-MAD (163 atoms): 1,862 s on 16 vCPUs (Intel Xeon).", "rev-vdW-DF2 search for a saddle and its ends in our DFT code, with the learned potential PET-MAD choosing the steps, 2 runs (163 atoms): 2,157 to 2,348 s each on 16 vCPUs (AMD EPYC).", "r²SCAN+rVV10 single point on a slab in our DFT code, with a search for lower electronic states, 2 runs (124 to 163 atoms): 301 to 898 s each on 16 vCPUs (Intel Xeon).", "optB88-vdW single point on a slab in our DFT code, with a search for lower electronic states, 2 runs (124 to 163 atoms): 85 to 290 s each on 16 vCPUs (AMD EPYC, Intel Xeon).", "RPBE single point on a slab in our DFT code, with a search for lower electronic states, 2 runs (124 to 163 atoms): 87 to 105 s each on 16 vCPUs (AMD EPYC, Intel Xeon).", "rev-vdW-DF2 force constants of an adsorbate by finite differences in our DFT code, 7 runs (163 atoms): 1,024 to 3,959 s each on 16 vCPUs (AMD EPYC, Intel Xeon)."]}